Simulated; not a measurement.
{"formula": "SrAcAsSe", "space_group": "R3m", "property": "band gap", "method": {"name": "HSE06, without phonons or spin–orbit coupling, but for the values that name the coupling", "program": "dft", "known_error": "In our tests on 150 semiconductors to which it gave 1 to 4 eV, HSE06 missed the measured gap by 0.3 eV on average, and was up to about 1 eV too narrow in ionic ones."}, "notes": ["The change that spin–orbit coupling makes to the gap is from HSE06 made self-consistent with it.", "In our tests on 16 gaps under 4 eV, HSE06 with the coupling was 0.2 eV narrower than measured on average, and it can be 1 eV narrower in an ionic crystal.", "Coordinates of k are in the reciprocal axes of the conventional cell."], "structure": {"cell": {"a": 4.505, "c": 21.897}, "sites": [["Sr", "3a", 0, 0, 0], ["Ac", "3a", 0, 0, 0.4929], ["As", "3a", 0, 0, 0.7496], ["Se", "3a", 0, 0, 0.2478]], "relaxed_in": "r²SCAN+rVV10", "starting_structure": "a calculated one from the Alexandria database"}, "values": {"band_gap_eV": 1.5, "gap_type": "indirect", "valence_top_at": "Γ", "conduction_bottom_at": "zone-boundary point k = (0, 0.5, 1)", "least_direct_gap_eV": 1.76, "least_direct_gap_at": "zone-boundary point k = (0, 0.5, 1)", "band_gap_with_spin_orbit_eV": 1.39, "least_direct_gap_with_spin_orbit_eV": 1.68}, "ground_state": {"method": "r²SCAN+rVV10", "program": "dft", "energy_above_hull_meV_per_atom": 58, "band_gap_eV": 1.21, "band_gap_with_spin_orbit_eV": 1.11, "magnetic_order": "none"}, "run_times": {"this_property": ["HSE06 single point with band energies (4 atoms, 108 k-points, bands at 2 k-points): 13 s on 16 vCPUs (AMD EPYC).", "HSE06 single point (4 atoms, 32 k-points): 10 s on 16 vCPUs (Intel Xeon).", "HSE06+SOC single point (4 atoms, 32 k-points): 91 s on 16 vCPUs (Intel Xeon).", "Together these used 30 vCPU-minutes."]}}